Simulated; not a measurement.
{"material": "amorphous SiO₂/largely crystalline HfO₂ with an oxide layer of 75% P and 25% Al", "family": "dipole layers between amorphous silica and largely crystalline hafnia", "design": {"dopant": "P", "codopant": "Al", "share": 25}, "added_cations_1e14_per_cm2": {"Al": 1.81, "P": 5.44}, "method": "Learned potentials made this structure. NEP89 quenched the two films, and PET-MAD relaxed them, and then, with every mass set to 25 u, melted the middle of the stack at 5000 K, held it at 3200 K for 4.5 ps, cooled it to 1400 K in 9 ps and then to 100 K, and relaxed it. r²SCAN at 500 eV (PAW, Γ point, dipole correction) then relaxed it for up to 12 steps, towards 0.12 eV/Å. Atoms tagged 0 stayed where the potentials put them, and those tagged 2 moved as one body. The undoped stacks' and crystalline oxides' values were calculated beforehand in the DFT code, with the same PAW files. A threshold shift is the vacuum step of a blank, which is the same stack with a layer of HfO₂, less this stack's. In trials with P alone, no chain of bonds joined the silica to the hafnia in 3 of 16 cells. The shift of such a cell is that of two separate faces with the oxide between them, and not of a bonded gate stack.", "check_against_measurements": "This method missed its check: for six elements, differences between mean shifts were 0.32 V off, where 0.25 was allowed and predicting no change gives 0.44. That supports a large change's direction, and not its size. The other quantities are unchecked. Measured with Al alone, in other stacks: +40 mV for each 10¹⁴/cm² (Suarez-Segovia et al., IEEE Electron Device Letters), and +0.12 V for 0.56 nm of its oxide (Zheng et al., IEEE Transactions on Electron Devices, 2022). No measured shift was compared for P.", "limits": "There is no silicon channel, gate metal or fixed charge, and the layer was put at the interface by hand. The potentials have no explicit long-range electrostatics. PET-MAD's energies favour large dipoles more than r²SCAN's do, so it probably exaggerates differences between layers. The slab's free faces can set its gap. The melt's height is fixed by an assumed volume for each oxide, which the added thickness mostly repeats.", "note": "This is one small glass. Its step scatters from glass to glass by 0.6 to 1.2 V, depending on the layer, so only the mean of many is a prediction. A state's shares are as the DFT code divides it among the atoms, and another division would give other shares.", "zero_of_the_shifts": "The blank only adds HfO₂ to HfO₂, which should shift nothing, yet its vacuum step lies 0.26 ± 0.05 V from that of the stack with no layer, for an unknown cause. So the zero of these shifts is unsure by about that much, and those from the blank were mostly more negative than the measured ones.", "threshold_shift_of_all_cells_V": {"mean": -0.291, "standard_error": 0.093, "cells": 126, "mean_from_the_stack_with_no_layer": -0.027}, "r2SCAN": {"vacuum_step_hafnia_less_silica_eV": -0.401, "slab_gap_eV": 3.777, "highest_filled_state_shares": {"O": 0.95, "Si": 0.0, "Hf": 0.05, "Al": 0.0, "P": 0.0}, "lowest_empty_state_shares": {"O": 0.37, "Si": 0.0, "Hf": 0.6, "Al": 0.0, "P": 0.03}, "threshold_shift_V": -1.027, "largest_force_left_eV_per_angstrom": 0.104, "dopants": {"Al": {"effective_coordination_number": 3.94, "oxygen_bond_angstrom": 1.74, "share_of_its_oxygens_on_Si": 0.62, "share_of_its_oxygens_on_Hf": 0.25}, "P": {"effective_coordination_number": 3.9, "oxygen_bond_angstrom": 1.53, "share_of_its_oxygens_on_Si": 0.23, "share_of_its_oxygens_on_Hf": 0.59}}, "Si_O_Si_bridges": 43, "oxygens_on_one_Si": 10, "O_O_bonds": 0}, "structure_from_the_learned_potentials": {"cell_angstrom": [10.5, 10.5, 30.0], "elements": "O Si Si Si O O O Si O O O Si Si O Si O Si Si Si O Si O O Si O O O Si Si O O O O O Si O O Si O O Si O O O O Si O O Si O O O O Si O Si O O O Si Si O O Si O O O O O O O O O O O O O O O Hf O O O Hf O O O Hf O O Hf O Hf O O O O Hf O O O Hf O O Hf O O Hf Hf Hf O O O Hf O Hf O O O O O Hf Hf Hf Hf O O O Hf Hf O O Hf O O O Hf Hf Hf O Hf O O O O O Al O O O O P O O P P O O O O O O O P P P O O Al O", "tags": "00111100000110111001000110100110001110100111110011010100111110001101111012212111111212121221211121122221122121122121221212122111122212221121222111111111111111111111111111", "positions_angstrom": [[3.377, 3.662, 5.978], [4.443, 4.417, 6.962], [7.279, 6.719, 9.075], [1.359, 3.507, 15.173], [8.858, 8.624, 14.065], [1.662, 6.797, 12.383], [4.053, 10.207, 8.426], [3.452, 9.07, 7.424], [10.32, 10.194, 5.791], [0.429, 7.787, 7.075], [9.6, 4.135, 7.289], [3.217, 10.199, 11.813], [5.134, 0.225, 9.522], [0.727, 4.237, 5.334], [4.975, 4.215, 12.6], [5.353, 1.815, 9.305], [1.203, 8.03, 11.399], [1.226, 7.245, 8.423], [0.24, 4.218, 8.408], [3.908, 5.456, 12.843], [5.361, 7.169, 6.906], [0.87, 9.965, 8.246], [9.397, 2.346, 5.3], [9.239, 9.559, 12.763], [0.572, 1.293, 10.177], [4.699, 8.564, 6.519], [9.139, 2.758, 12.224], [9.644, 3.925, 5.702], [10.428, 0.563, 8.921], [0.747, 2.37, 14.265], [9.075, 10.427, 9.472], [4.219, 6.012, 6.839], [7.773, 5.666, 7.934], [6.551, 6.678, 5.914], [1.698, 2.068, 11.025], [4.756, 3.726, 11.076], [9.963, 3.823, 9.758], [0.819, 9.331, 6.746], [4.68, 3.173, 13.754], [2.749, 7.837, 8.261], [1.814, 3.294, 6.181], [8.263, 7.972, 9.355], [1.585, 4.828, 14.207], [4.554, 0.039, 11.028], [6.56, 4.591, 12.63], [2.5, 5.934, 13.466], [6.019, 4.172, 6.569], [0.948, 5.666, 8.519], [7.969, 9.429, 10.012], [6.531, 9.946, 9.496], [9.992, 1.498, 7.668], [0.097, 8.914, 12.163], [1.41, 1.772, 5.77], [4.317, 2.994, 9.725], [2.364, 9.515, 6.295], [7.235, 5.285, 6.424], [3.232, 1.096, 14.691], [2.877, 2.343, 9.988], [0.693, 7.647, 9.925], [9.969, 3.816, 11.388], [7.646, 5.597, 12.0], [4.112, 3.984, 8.486], [5.928, 7.349, 8.434], [10.37, 1.303, 6.086], [7.066, 6.052, 10.55], [1.081, 3.448, 11.64], [1.483, 3.366, 7.778], [8.068, 9.391, 11.639], [2.489, 8.97, 11.112], [9.228, 5.232, 11.825], [2.28, 0.982, 12.089], [8.346, 4.826, 5.308], [7.158, 1.85, 18.752], [3.436, 5.261, 22.882], [10.435, 0.01, 22.879], [9.02, 3.734, 20.542], [6.935, 7.788, 22.692], [5.284, 2.039, 16.442], [7.613, 6.749, 13.184], [3.225, 7.524, 20.562], [5.055, 6.582, 20.94], [1.722, 1.305, 21.092], [1.169, 3.817, 19.503], [10.436, 3.787, 24.268], [0.115, 0.988, 19.217], [8.684, 2.493, 24.639], [8.679, 1.246, 20.864], [1.685, 1.123, 23.162], [1.718, 8.901, 19.948], [5.184, 7.745, 24.647], [3.436, 3.785, 24.264], [9.277, 1.601, 17.209], [5.187, 1.122, 23.162], [8.894, 6.493, 20.966], [1.548, 6.582, 21.074], [3.051, 1.975, 18.586], [3.434, 2.534, 22.678], [8.594, 0.408, 18.883], [4.656, 4.073, 18.372], [1.689, 4.933, 24.698], [3.435, 0.007, 22.876], [8.685, 6.379, 23.179], [1.685, 2.493, 24.632], [6.847, 9.834, 19.954], [5.773, 8.748, 16.724], [8.686, 10.19, 24.695], [10.436, 5.263, 22.886], [5.442, 5.892, 19.114], [10.434, 9.042, 24.274], [2.009, 0.364, 19.391], [2.941, 6.962, 14.741], [5.185, 2.492, 24.634], [10.428, 2.538, 22.68], [8.656, 5.247, 19.325], [5.186, 4.932, 24.697], [10.425, 7.703, 20.483], [10.426, 7.789, 22.693], [8.683, 7.746, 24.654], [5.311, 1.894, 20.541], [6.934, 2.536, 22.679], [6.742, 4.578, 19.892], [8.685, 1.126, 23.164], [7.096, 2.693, 20.636], [5.188, 6.374, 23.175], [6.937, 3.785, 24.267], [3.334, 6.063, 19.114], [4.265, 9.496, 20.39], [2.477, 8.06, 16.951], [2.623, 4.128, 18.228], [3.436, 9.041, 24.271], [6.937, 5.261, 22.884], [1.687, 10.188, 24.692], [0.11, 2.52, 20.587], [5.184, 10.188, 24.693], [1.683, 7.746, 24.646], [8.687, 4.934, 24.699], [8.906, 7.783, 17.541], [5.11, 2.035, 18.377], [6.936, 9.04, 24.273], [10.122, 6.588, 18.692], [1.686, 6.375, 23.176], [6.936, 0.008, 22.879], [3.433, 7.786, 22.69], [7.603, 9.36, 17.273], [9.383, 0.445, 13.469], [3.645, 9.58, 13.29], [9.581, 2.112, 13.782], [0.323, 3.606, 16.494], [5.12, 10.352, 18.182], [4.618, 6.866, 16.625], [2.35, 5.622, 16.77], [3.312, 10.125, 14.677], [8.689, 4.042, 17.565], [8.779, 2.956, 15.188], [9.318, 3.012, 16.629], [5.479, 9.495, 19.466], [5.388, 8.092, 18.714], [0.057, 8.588, 16.458], [1.711, 10.333, 17.357], [4.3, 9.581, 15.671], [2.754, 3.281, 16.016], [1.87, 9.516, 15.012], [7.392, 6.572, 18.282], [7.852, 7.55, 14.473], [3.136, 6.782, 16.266], [1.428, 9.16, 16.497], [9.403, 9.006, 19.187], [8.454, 6.836, 15.671], [4.174, 2.494, 15.24], [6.52, 8.174, 14.908]]}, "structure_after_r2SCAN": {"cell_angstrom": [10.5, 10.5, 30.0], "elements": "O Si Si Si O O O Si O O O Si Si O Si O Si Si Si O Si O O Si O O O Si Si O O O O O Si O O Si O O Si O O O O Si O O Si O O O O Si O Si O O O Si Si O O Si O O O O O O O O O O O O O O O Hf O O O Hf O O O Hf O O Hf O Hf O O O O Hf O O O Hf O O Hf O O Hf Hf Hf O O O Hf O Hf O O O O O Hf Hf Hf Hf O O O Hf Hf O O Hf O O O Hf Hf Hf O Hf O O O O O Al O O O O P O O P P O O O O O O O P P P O O Al O", "tags": "00111100000110111001000110100110001110100111110011010100111110001101111012212111111212121221211121122221122121122121221212122111122212221121222111111111111111111111111111", "positions_angstrom": [[3.377, 3.662, 5.978], [4.443, 4.417, 6.962], [7.29, 6.729, 9.061], [1.47, 3.447, 15.098], [8.537, 8.842, 14.117], [1.75, 6.726, 12.315], [4.053, 10.207, 8.426], [3.452, 9.07, 7.424], [10.32, 10.194, 5.791], [0.429, 7.787, 7.075], [9.6, 4.135, 7.289], [3.219, 10.184, 11.796], [5.149, 0.222, 9.496], [0.727, 4.237, 5.334], [5.07, 4.187, 12.561], [5.386, 1.806, 9.277], [1.159, 7.959, 11.42], [1.226, 7.245, 8.423], [0.24, 4.218, 8.408], [3.964, 5.381, 12.817], [5.361, 7.169, 6.906], [0.87, 9.965, 8.246], [9.397, 2.346, 5.3], [9.193, 9.502, 12.755], [0.638, 1.276, 10.153], [4.699, 8.564, 6.519], [9.192, 2.712, 12.19], [9.644, 3.925, 5.702], [10.428, 0.563, 8.921], [0.882, 2.302, 14.182], [9.085, 10.443, 9.49], [4.219, 6.012, 6.839], [7.773, 5.666, 7.934], [6.551, 6.678, 5.914], [1.744, 2.056, 11.022], [4.904, 3.75, 11.016], [9.97, 3.77, 9.733], [0.819, 9.331, 6.746], [4.797, 3.071, 13.646], [2.749, 7.837, 8.261], [1.814, 3.294, 6.181], [8.272, 7.988, 9.325], [1.612, 4.779, 14.137], [4.545, -0.01, 10.979], [6.627, 4.652, 12.654], [2.555, 5.871, 13.423], [6.019, 4.172, 6.569], [0.948, 5.666, 8.519], [7.968, 9.439, 9.99], [6.543, 9.946, 9.444], [9.992, 1.498, 7.668], [-0.055, 8.6, 12.255], [1.41, 1.772, 5.77], [4.375, 2.998, 9.714], [2.364, 9.515, 6.295], [7.235, 5.285, 6.424], [3.373, 1.001, 14.678], [2.948, 2.35, 10.026], [0.678, 7.636, 9.919], [10.007, 3.774, 11.356], [7.723, 5.597, 11.956], [4.112, 3.984, 8.486], [5.928, 7.349, 8.434], [10.37, 1.303, 6.086], [7.109, 6.041, 10.521], [1.121, 3.447, 11.598], [1.483, 3.366, 7.778], [8.035, 9.415, 11.608], [2.353, 9.017, 11.162], [9.286, 5.191, 11.771], [2.328, 0.99, 12.101], [8.346, 4.826, 5.308], [7.219, 1.773, 18.642], [3.48, 5.156, 22.756], [10.479, -0.095, 22.753], [9.068, 3.653, 20.375], [6.979, 7.684, 22.566], [5.412, 1.952, 16.337], [7.826, 6.813, 13.048], [3.294, 7.443, 20.454], [5.093, 6.444, 20.819], [1.764, 1.215, 20.972], [1.234, 3.746, 19.445], [10.48, 3.682, 24.142], [0.165, 0.928, 19.097], [8.728, 2.389, 24.513], [8.726, 1.164, 20.749], [1.73, 1.019, 23.036], [1.79, 8.827, 19.806], [5.229, 7.641, 24.521], [3.48, 3.681, 24.138], [9.339, 1.516, 17.09], [5.231, 1.018, 23.036], [8.949, 6.414, 20.829], [1.601, 6.521, 20.948], [3.1, 1.898, 18.467], [3.478, 2.43, 22.552], [8.654, 0.338, 18.775], [4.703, 3.975, 18.237], [1.733, 4.829, 24.572], [3.48, -0.097, 22.75], [8.73, 6.274, 23.053], [1.729, 2.388, 24.506], [6.912, 9.745, 19.823], [5.837, 8.558, 16.706], [8.73, 10.085, 24.57], [10.48, 5.158, 22.76], [5.468, 5.782, 18.977], [10.479, 8.938, 24.148], [2.052, 0.298, 19.272], [2.994, 6.878, 14.704], [5.23, 2.387, 24.508], [10.472, 2.434, 22.554], [8.685, 5.186, 19.202], [5.23, 4.828, 24.571], [10.49, 7.626, 20.362], [10.471, 7.685, 22.567], [8.727, 7.642, 24.528], [5.368, 1.814, 20.412], [6.978, 2.432, 22.553], [6.795, 4.5, 19.745], [8.729, 1.022, 23.038], [7.15, 2.62, 20.521], [5.232, 6.27, 23.049], [6.981, 3.681, 24.141], [3.362, 5.942, 19.026], [4.354, 9.418, 20.366], [2.527, 7.997, 16.885], [2.662, 4.057, 18.155], [3.48, 8.937, 24.145], [6.982, 5.157, 22.758], [1.731, 10.084, 24.566], [0.158, 2.443, 20.481], [5.229, 10.084, 24.567], [1.727, 7.642, 24.52], [8.732, 4.83, 24.574], [9.002, 7.711, 17.411], [5.164, 1.948, 18.264], [6.98, 8.936, 24.147], [10.171, 6.515, 18.565], [1.73, 6.271, 23.05], [6.981, -0.096, 22.753], [3.477, 7.682, 22.564], [7.64, 9.25, 17.133], [9.622, 0.393, 13.311], [3.77, 9.541, 13.216], [9.717, 2.047, 13.711], [0.453, 3.478, 16.437], [5.128, 10.248, 18.112], [4.6, 6.682, 16.638], [2.271, 5.554, 16.709], [3.449, 10.033, 14.626], [8.793, 3.975, 17.443], [8.912, 2.898, 15.086], [9.425, 2.932, 16.534], [5.523, 9.422, 19.4], [5.392, 7.995, 18.681], [0.129, 8.556, 16.312], [1.781, 10.297, 17.225], [4.435, 9.437, 15.586], [2.895, 3.26, 15.882], [1.998, 9.426, 14.914], [7.422, 6.52, 18.072], [7.893, 7.481, 14.428], [3.131, 6.675, 16.234], [1.505, 9.107, 16.389], [9.473, 8.938, 19.048], [8.718, 6.788, 15.485], [4.299, 2.427, 15.154], [6.483, 7.726, 14.957]]}, "run_times": ["melt and quench of 2 cells with the learned potential PET-MAD, 64 runs (170 atoms): 2,314 to 6,516 s each on 4 vCPUs (AMD EPYC, Intel Xeon).", "r²SCAN relaxation, 128 runs (170 atoms): 113 to 1,440 s each on 16 vCPUs (AMD EPYC, Intel Xeon).", "HSE06 single point, 3 runs (170 atoms): 576 to 967 s each on 16 vCPUs (AMD EPYC, Intel Xeon)."]}